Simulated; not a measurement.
{"formula": "Ta5Ge3", "space_group": "I4/mcm", "property": "relaxed structure and ground state", "method": {"name": "rev-vdW-DF2", "program": "VASP 6.6.1", "in_general": "The crystal is relaxed with density functional theory in VASP, a plane-wave PAW code, using rev-vdW-DF2, a nonlocal van der Waals functional, with spin. DFT starts from a learned potential's guess (PET-MAD or PET-OMat) where that lies near the starting structure, and from the starting structure too where the guess goes far. A few collinear magnetic orders are tried wherever a moment survives, and the relaxation keeps the starting symmetry unless such an order lowers it. All this is at 0 K, for perfectly ordered crystals, without zero-point energy, spin–orbit coupling or a Hubbard U. VASP gives the energies, forces and stresses, and our own optimiser moves the atoms and the cell, with the stress corrected for the finite cutoff."}, "values": {"volume_Å3_per_atom": 16.54, "density_g_per_cm3": 14.09, "formation_energy_eV_per_atom": -0.364, "band_gap_eV": 0.0, "magnetic_order": "none"}, "structure": {"cell": {"a": 6.635, "c": 12.025}, "sites": [["Ta", "4c", 0, 0, 0], ["Ta", "16l", 0.1601, 0.6601, 0.1545], ["Ge", "4a", 0, 0, 0.25], ["Ge", "8h", 0.3632, 0.8632, 0]], "relaxed_in": "rev-vdW-DF2", "starting_structure": "a calculated one from the Materials Project", "before_relaxation": {"space_group": "I4/mcm", "cell": {"a": 6.635, "c": 12.017}, "sites": [["Ta", "4c", 0, 0, 0], ["Ta", "16l", 0.1608, 0.6608, 0.1538], ["Ge", "4a", 0, 0, 0.25], ["Ge", "8h", 0.3641, 0.8641, 0]]}}, "notes_on_the_results": {"notes": ["Relaxed Ta₅Ge₃: space group I4/mcm, 16 atoms in the primitive cell, 16.54 Å³ per atom, 14.09 g/cm³", "Neighbours: Ta1 has 6 Ge (4 at 2.58 and 2 at 3.01 Å) and 8 Ta at 3.11 Å. Ta2 has 5 Ge (1 at 2.66, 2 at 2.71 and 2 at 2.74 Å) and 10 Ta (6 at 2.85 to 3.13 and 4 at 3.53 Å). Ge1 has 10 Ta (8 at 2.74 and 2 at 3.01 Å). Ge2 has 1 Ge at 2.57 Å and 8 Ta (2 at 2.58, 2 at 2.66 and 4 at 2.71 Å).", "Formation energy: −0.364 eV per atom, from bcc Ta (space group Im-3m) and Ge (space group Fd-3m).", "Magnetism: no moments. No lower state came from starting with parallel spins.", "Band gap (rev-vdW-DF2): none, so it is a metal. The density of states at the Fermi level, averaged over about 0.1 eV, is 0.44 per eV per atom."]}, "run_times": {"this_calculation": ["VASP, rev-vdW-DF2 single point, 4 runs (16 atoms): from 58 s (16 k-points, spin-polarised, light settings) to 2.7 min (5×5×5 k-mesh, spin-polarised, light settings) on 32 vCPUs (AMD EPYC), summing to 6.8 min.", "The learned potential PET-OMat, finite-difference Hessian to precondition DFT's relaxation, 2 runs (16 atoms): 9 to 12 s each on 4 vCPUs (AMD EPYC).", "VASP, rev-vdW-DF2 relaxation, 2 runs (16 atoms, 4 steps): 4.2 min (75 k-points) and 8.5 min (200 k-points) on 32 vCPUs (AMD EPYC).", "VASP, rev-vdW-DF2 single point with band energies (16 atoms, 200 k-points, bands at 61 k-points): 4.2 min on 32 vCPUs (Intel Xeon).", "Together these used 13 vCPU-hours."]}}